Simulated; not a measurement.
{"material": "amorphous Ge₂₃Sb₁₁Se₅₃S₁₃", "family": "infrared chalcogenide glasses", "design": {"base": "Se", "second": "Sb", "second_percent": 11, "third": "Ge", "third_percent": 23, "fourth": "S", "fourth_percent": 13}, "nominal_atomic_percent": {"Ge": 23.0, "S": 13.0, "Sb": 11.0, "Se": 53.0}, "method": "One cell of this glass, which learned potentials quenched from the melt and DFT then relaxed. One cell's values scatter about the glass's. The melts were cooled under a load, which was chosen to bring six trial glasses near their measured densities. So fast a quench leaves more disorder than a real glass has, and the composition may really crystallise or unmix. VASP then calculated the cells in r²SCAN+rVV10 at one k-point, without spin. A cell counts as relaxed if no force is over 0.15 eV/Å. A learned potential proposes how the ions follow a strain or a field, and directions in which it slides are pinned. That can leave one cell's modulus a fifth too high. The moduli are Voigt's averages, an upper bound. Neighbours are counted within 0.4 Å of the sum of their covalent radii but not across four-membered rings, and their means are over the atoms. The mean bond length averages each kind of bond's median. The formation energy is from the elements' crystals and molecules, whose runs had their own cutoff and k-meshes, with no correction. The electrons' responses are plain r²SCAN's. The spectrum is of independent electrons on a finer mesh, with the empty bands raised by HSE06's shift. Tauc's line is fitted where α is 100,000 to 400,000 per cm. The index is at 1550 nm, from that spectrum alone. The index leaves out the defects' absorption, below the Tauc gap or under 0.25 eV in r²SCAN. A nearly gapless cell's index can be a fifth from the others'.", "check_against_measurements": {"summary": "Against measurements on chalcogenide films and glasses, this method's mean error, and its root-mean-square error in a change, were: density 3% low and 4% (32 cases, and 1 with no value); Young's modulus 14% low and 20% (32 cases); index 7% high and 11% (18 cases); dielectric constant κ 4% high and 24% (8 cases, and 2 with no value); Tauc gap 22% low and 29% (27 cases). Over amorphous materials of all sorts, they were 1% high and 2% for 50 bond lengths, and 1% high and 13% for 53 coordination numbers. Between like materials the Tauc gap did no better than predicting no change. There were too few cases to judge dielectric constant κ. No formation energy or thermal conductivity was compared.", "properties": {"density": {"bar": "met", "least_change_taken_as_resolved": "10%"}, "Young's modulus": {"bar": "missed, with an error in a change of 20%, against a bar of 13% and 44% for predicting no change", "least_change_taken_as_resolved": "22%"}, "refractive index": {"bar": "missed, with an error in a change of 11%, against a bar of 3.5% and 22% for predicting no change", "least_change_taken_as_resolved": "13%"}, "mean bond length": {"bar": "missed, with an error in a change of 2.7% among films, against a bar of 2% and 22% for predicting no change", "least_change_taken_as_resolved": "4%"}, "mean coordination number": {"bar": "missed, with an error in a change of 13% (15% among films), against a bar of 10% and 69% for predicting no change", "least_change_taken_as_resolved": "17%"}}, "failed": {"Tauc gap, between like materials": "an error in a change of 29%, against a bar of 9% and 24% for predicting no change"}}, "atoms_in_the_cell": {"Ge": 23, "S": 13, "Sb": 12, "Se": 54}, "density_g_per_cm3": 4.234, "youngs_modulus_gpa": 13.946, "mean_coordination": 2.627, "mean_bond_length_angstrom": 2.423, "formation_energy_ev_per_atom": -0.2, "static_dielectric_constant": 10.761, "refractive_index": 2.561, "tauc_gap_ev": 1.765, "bulk_modulus_gpa": 13.761, "shear_modulus_gpa": 5.239, "electronic_dielectric_constant": 6.485, "hse06_gap_between_levels_at_gamma_ev": 1.665, "failures": [], "structure_from_the_learned_potential": {"cubic_cell_side_angstrom": 14.458, "positions_angstrom": {"Ge": [[7.158, 3.572, 3.458], [8.619, 12.515, 12.656], [7.117, 3.899, 10.988], [8.775, 8.915, 12.232], [1.851, 1.491, 3.018], [6.21, 12.808, 0.037], [5.967, 1.081, 6.524], [7.108, 9.209, 7.201], [6.025, 8.932, 1.827], [5.52, 1.578, 10.086], [13.297, 8.837, 2.939], [5.342, 12.195, 5.838], [13.208, 0.794, 1.378], [0.228, 5.821, 11.834], [3.746, 7.88, 8.482], [1.123, 9.272, 0.502], [3.406, 13.787, 8.384], [2.528, 8.883, 11.641], [5.037, 1.523, 1.585], [3.552, 10.837, 2.818], [13.599, 0.351, 12.171], [0.244, 3.197, 4.912], [9.846, 9.323, 8.865]], "S": [[10.179, 14.003, 7.715], [11.187, 5.647, 7.865], [2.354, 6.127, 8.473], [13.777, 4.586, 10.205], [6.622, 13.912, 5.149], [3.959, 0.873, 3.419], [7.368, 5.786, 12.08], [0.409, 0.973, 4.638], [2.496, 9.49, 7.555], [0.98, 3.618, 6.975], [9.684, 2.89, 6.434], [12.718, 10.495, 1.495], [12.207, 0.103, 13.928]], "Sb": [[11.665, 9.169, 5.824], [11.032, 13.219, 9.895], [11.98, 3.454, 7.096], [8.891, 4.748, 7.789], [0.591, 11.354, 9.819], [7.913, 6.278, 1.047], [11.848, 12.997, 6.231], [0.667, 7.964, 6.838], [9.883, 5.523, 12.255], [2.951, 4.936, 6.355], [1.25, 3.048, 10.288], [12.375, 3.387, 13.56]], "Se": [[2.739, 11.219, 11.249], [2.304, 4.881, 12.183], [9.165, 8.053, 6.871], [3.606, 0.246, 10.556], [13.975, 1.093, 9.065], [6.777, 10.435, 5.214], [9.22, 3.384, 10.036], [7.735, 10.434, 9.15], [1.717, 11.392, 1.481], [9.811, 3.64, 14.039], [4.524, 8.039, 10.676], [4.486, 14.411, 14.326], [10.55, 11.25, 4.791], [0.874, 1.881, 12.611], [1.244, 13.02, 7.91], [3.606, 1.066, 6.799], [6.463, 1.985, 12.224], [2.963, 8.314, 13.888], [10.289, 10.938, 12.361], [12.627, 4.211, 4.698], [1.766, 3.868, 3.227], [9.94, 7.514, 14.102], [4.435, 3.677, 0.733], [5.282, 3.878, 9.451], [0.364, 8.132, 10.984], [14.243, 9.911, 4.966], [6.35, 3.3, 5.733], [3.176, 12.056, 4.802], [1.087, 0.306, 1.135], [0.544, 7.548, 1.998], [9.085, 4.792, 3.357], [6.171, 8.043, 14.192], [10.494, 7.923, 10.616], [11.449, 7.633, 3.621], [5.678, 7.278, 7.26], [4.014, 8.548, 3.054], [7.072, 0.61, 8.572], [12.826, 3.089, 1.643], [11.9, 13.709, 2.644], [5.842, 11.452, 2.053], [7.845, 8.052, 2.983], [8.982, 14.286, 11.143], [11.098, 0.399, 4.53], [13.455, 9.74, 14.0], [8.439, 13.43, 0.411], [13.046, 5.954, 13.558], [7.325, 1.617, 2.12], [11.76, 10.608, 8.426], [5.331, 4.943, 2.505], [6.363, 11.655, 12.466], [1.807, 6.737, 4.897], [13.811, 12.502, 11.816], [12.131, 1.325, 10.488], [4.96, 12.002, 8.161]]}}, "structure_relaxed_by_dft": {"cubic_cell_side_angstrom": 14.524, "positions_angstrom": {"Ge": [[7.157, 3.564, 3.457], [8.702, 12.613, 12.699], [7.089, 3.908, 10.979], [8.767, 8.94, 12.243], [1.863, 1.545, 3.01], [6.269, 12.881, 0.038], [5.95, 1.025, 6.529], [7.166, 9.268, 7.305], [6.046, 8.958, 1.792], [5.46, 1.571, 10.085], [13.359, 8.87, 2.993], [5.359, 12.196, 5.879], [13.287, 0.787, 1.393], [0.242, 5.844, 11.943], [3.766, 7.928, 8.595], [1.109, 9.434, 0.538], [3.367, 13.794, 8.381], [2.486, 8.942, 11.718], [5.041, 1.503, 1.598], [3.594, 10.934, 2.811], [13.697, 0.334, 12.221], [0.309, 3.274, 4.95], [9.963, 9.38, 8.89]], "S": [[10.257, 14.08, 7.739], [11.199, 5.663, 7.918], [2.365, 6.165, 8.524], [13.835, 4.621, 10.312], [6.652, 13.911, 5.188], [3.962, 0.891, 3.448], [7.408, 5.8, 12.065], [0.373, 1.045, 4.603], [2.497, 9.512, 7.649], [1.151, 3.574, 7.009], [9.804, 2.872, 6.419], [12.827, 10.621, 1.623], [12.324, 0.05, 13.999]], "Sb": [[11.702, 9.18, 5.827], [11.073, 13.329, 9.934], [12.064, 3.493, 7.149], [8.928, 4.717, 7.74], [0.595, 11.341, 9.781], [7.894, 6.265, 0.983], [11.929, 13.059, 6.245], [0.672, 7.929, 6.982], [9.921, 5.492, 12.245], [3.041, 5.022, 6.386], [1.269, 3.103, 10.32], [12.419, 3.407, 13.684]], "Se": [[2.698, 11.273, 11.274], [2.339, 4.933, 12.253], [9.197, 8.077, 6.933], [3.524, 0.247, 10.536], [14.109, 1.156, 9.078], [6.803, 10.423, 5.28], [9.19, 3.371, 10.027], [7.884, 10.569, 9.172], [1.75, 11.54, 1.516], [9.828, 3.63, 14.056], [4.51, 8.086, 10.799], [4.519, 14.455, 14.402], [10.598, 11.295, 4.841], [0.884, 1.913, 12.626], [1.212, 12.995, 7.875], [3.585, 1.009, 6.8], [6.392, 2.006, 12.229], [2.93, 8.433, 13.97], [10.308, 10.975, 12.382], [12.817, 4.426, 4.843], [1.79, 3.926, 3.215], [9.911, 7.475, 14.094], [4.416, 3.639, 0.745], [5.231, 3.885, 9.454], [0.334, 8.155, 11.061], [14.254, 9.898, 5.097], [6.408, 3.244, 5.756], [3.205, 12.095, 4.823], [1.127, 0.413, 1.091], [0.604, 7.679, 2.041], [9.068, 4.814, 3.388], [6.171, 8.064, 14.212], [10.545, 7.984, 10.66], [11.488, 7.654, 3.578], [5.764, 7.317, 7.478], [4.036, 8.636, 3.029], [7.038, 0.595, 8.6], [12.738, 3.044, 1.72], [12.109, 13.731, 2.737], [5.895, 11.493, 2.055], [7.785, 7.967, 2.975], [9.097, 14.441, 11.258], [11.189, 0.409, 4.539], [13.477, 9.88, 14.166], [8.5, 13.497, 0.406], [13.138, 5.961, 13.687], [7.334, 1.605, 2.126], [11.935, 10.57, 8.398], [5.322, 4.922, 2.515], [6.428, 11.764, 12.511], [1.809, 6.799, 4.978], [13.822, 12.567, 11.716], [12.243, 1.315, 10.494], [4.969, 12.041, 8.208]]}}, "run_times": ["melt and quench on a learned NEP in LAMMPS, and an anneal on PET-MAD-S 1.6, 6 runs (98 to 102 atoms): 1,105 to 1,168 s each on 4 vCPUs (AMD EPYC).", "r²SCAN+rVV10 relaxation in VASP, 6 runs (98 to 102 atoms): 427 to 1,796 s each on 16 vCPUs (AMD EPYC, Intel Xeon).", "r²SCAN response to a field in VASP, 4 runs (98 to 102 atoms): 1,009 to 3,804 s each on 16 vCPUs (AMD EPYC, Intel Xeon).", "r²SCAN+rVV10 force constants in VASP, 4 runs (98 to 102 atoms): 586 to 1,095 s each on 16 vCPUs (AMD EPYC).", "r²SCAN+rVV10 elastic constants in VASP, 6 runs (98 to 102 atoms): 1,017 to 1,761 s each on 16 vCPUs (AMD EPYC, Intel Xeon).", "HSE06 levels in VASP, 4 runs (98 to 102 atoms): 176 to 286 s each on 16 vCPUs (AMD EPYC, Intel Xeon).", "r²SCAN optical spectrum in VASP, 4 runs (98 to 102 atoms): 493 to 1,048 s each on 16 vCPUs (AMD EPYC, Intel Xeon)."]}